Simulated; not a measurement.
{"formula": "Mo", "space_group": "Im-3m", "property": "sound speeds, the Debye temperature, and rough estimates of the thermal conductivity", "method": {"name": "Christoffel's equation for sound, starting from the crystal as relaxed in revTPSS", "program": "VASP 6.6.1", "run_in": "revTPSS", "by_quantity": ["Debye temperature, longitudinal speed of sound, transverse speed of sound: revTPSS, from the elastic constants"], "in_general": "The elastic constants, from strained cells in the ground state's own method, give the speeds and the Debye temperature. Cahill's model gives the conductivity of a glass, and Slack's formula a rough one for the crystal, with no scattering calculated and the anharmonicity guessed from Poisson's ratio. In our test on 51 measured crystals, with r²SCAN's elastic constants, Slack's was typically off by a factor of 2.6, either way. The ground state's own program gives the stresses. Our own scripts fit the elastic constants to them, and apply the published formulas."}, "values": {"longitudinal_sound_speed_of_a_polycrystal_in_km/s": 6.66, "shear_sound_speed_of_a_polycrystal_in_km/s": 3.57, "Debye_mean_of_the_sound_speeds_in_km/s": 3.98, "highest_sound_speed_in_any_direction_in_km/s": 6.96, "lowest_sound_speed_in_any_direction_in_km/s": 3.33, "acoustic_impedance_of_a_polycrystal_in_MRayl": 68.7, "Debye_temperature_from_the_elastic_constants_in_K": 476, "least_lattice_thermal_conductivity_at_300_K_by_Cahill's_model_in_W/(m_K)": 1.05, "lattice_thermal_conductivity_at_300_K_by_Slack's_formula_in_W/(m_K)": null}, "structure": {"cell": {"a": 3.138}, "sites": [["Mo", "2a", 0, 0, 0]], "relaxed_in": "revTPSS", "starting_structure": "a measured one from the Crystallography Open Database"}, "notes_on_the_results": {"notes": ["Sound, from the elastic constants by VASP's revTPSS: in a polycrystal 6.66 km/s lengthwise and 3.57 in shear, from a bulk modulus of 282 GPa, a shear modulus of 132 GPa and a density of 10.31 g/cm³. Its acoustic impedance is 68.7 MRayl.", "The three waves' speeds in km/s are 6.96, 3.33 and 3.33 along a. Over all directions they range from 3.33 to 6.96.", "Debye temperature: 476 K, from a mean speed of 3.98 km/s, which is over the single crystal's directions and weights the slowest waves most.", "Cahill's model gives 1.05 W/(m K) at 300 K for the conductivity that its lattice would have as a glass, which is roughly the least that it could have.", "In revTPSS it is a metal, whose electrons carry and scatter heat, so Slack's estimate is left out."]}, "run_times": {"this_calculation": ["The learned potential PET-OMat, finite-difference Hessian to precondition DFT's relaxation, 2 runs (1 atom): 1 s each on 4 vCPUs (AMD EPYC).", "VASP, revTPSS relaxation in a fixed cell for the elastic constants, 2 runs (1 atom, 30×30×30 k-mesh, 1 step): 2.4 to 3.3 min each on 16 vCPUs.", "Together these used 91 vCPU-minutes."]}}